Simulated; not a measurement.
{"formula": "GaPO2S2", "space_group": "C2", "property": "band gap under pressure", "method": {"name": "r²SCAN, from cells of slightly less and more volume with the shape and atoms relaxed, at 0 K", "program": "dft", "known_error": "In our tests of r²SCAN on nine mostly stiff crystals without moments, the gap's dE/d ln V was on average 1.0 eV from the measured one and its dE/dP 7 meV per GPa, though a soft crystal's error per GPa can be many times that."}, "notes": ["The remaining notes are on the crystal's structure and ground state.", "The gap in r²SCAN is typically 20 to 30% too narrow, by our tests."], "caution": "Some of these results are doubtful; see the notes after them.", "values": {"gap_slope_with_pressure_meV_per_GPa": 14.8, "gap_slope_with_log_volume_eV": -0.44, "least_direct_gap_slope_with_log_volume_eV": -0.7, "hydrostatic_bulk_modulus_GPa": 29.9}, "structure": {"cell": {"a": 7.231, "b": 8.285, "c": 4.821, "beta": 128.29}, "sites": [["Ga", "2a", 0, 0, 0], ["P", "2b", 0, 0.2369, 0.5], ["O", "4c", 0.1255, 0.1356, 0.8394], ["S", "4c", 0.2332, 0.3713, 0.49]], "relaxed_in": "r²SCAN", "starting_structure": "a calculated one from the Open Quantum Materials Database"}, "ground_state": {"method": "r²SCAN", "program": "dft", "energy_above_hull_meV_per_atom": 77, "band_gap_eV": 3.41, "magnetic_order": "none"}, "notes_on_the_results": {"notes": ["With 2% less and more volume (steps of 0.02 in ln V), and the shape and atoms relaxed, the pressure changes by +0.62 and −0.57 GPa, which is a bulk modulus of 29.9 GPa. Each 1% of volume changes a by 0.51%, b by 0.05% and c by 0.37%, and the angles too.", "The r²SCAN gap changes by +8 meV when squeezed and by −10 meV when stretched, so dE/d ln V is −0.44 eV and dE/dP is 14.8 meV per GPa.", "The least direct gap changes by +13 meV when squeezed and by −15 meV when stretched, so its dE/d ln V is −0.70 eV and its dE/dP is 23.6 meV per GPa.", "A slope of under 1 eV in the volume is within the method's error, so even its sign is unsure."]}, "run_times": {"this_property": ["r²SCAN relaxation in a fixed cell, 7 runs (6 atoms, 360 k-points): from 7 s (1 step) to 16 s (6 steps) on 16 vCPUs (AMD EPYC), summing to 84 s.", "r²SCAN single point with band energies, 3 runs (6 atoms, 80 k-points): from 13 s (bands at 77 k-points) to 14 s (bands at 76 k-points) on 4 vCPUs (AMD EPYC), summing to 40 s.", "Together these used 25 vCPU-minutes."]}}